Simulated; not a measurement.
{"formula": "BiSiTe3", "space_group": "P-31m", "property": "surface energy and band edges", "of": {"face": "(0 0 0 1)", "termination": "3 Te, with Si at 0.83 Å beneath it as cut"}, "method": {"name": "r²SCAN+rVV10 on a slab, with HSE06 for the band edges that are marked so", "program": "dft", "known_error": "In our tests on ten faces, ionisation energies were on average 0.4 eV off in HSE06 and 0.8 in r²SCAN, and up to 1.1 and 1.7 too low (MgO), and seven faces' affinities 0.3 and 0.4 eV off on average, and up to 0.9 and 1.2; the surface energy is untested."}, "notes": ["Layers, chains or molecules can stay where the learned potential left them, with forces under the limit, so the outer atoms' moves are unsure.", "The cut breaks no bond between nearest neighbours.", "The slab is bare and stoichiometric. A learned potential (PET-OMat) chose its cut and starting positions, from which r²SCAN+rVV10 relaxed it, with its middle held. A reconstruction may have been missed.", "The remaining notes are on the crystal's structure and ground state.", "The ground state's two gaps alone don't show whether spin–orbit coupling has inverted the bands.", "Without spin–orbit coupling, the gap in r²SCAN+rVV10 of a compound of Pb, Bi or Po can be far wider than the real one, as it is in PbTe and Bi₂Te₃.", "With spin–orbit coupling a gap in r²SCAN+rVV10 is usually too narrow, unless the bands are inverted, so it needn't be nearer the real one than the gap without."], "caution": "Some of these results are doubtful; see the notes after them.", "structure": {"cell": {"a": 7.294, "c": 7.306}, "sites": [["Bi", "2c", "1/3", "2/3", 0], ["Si", "2e", 0, 0, 0.1584], ["Te", "6k", 0.3265, 0, 0.2725]], "relaxed_in": "r²SCAN+rVV10", "starting_structure": "a calculated one, made by putting other elements into a structure from the Materials Project or the Crystallography Open Database and relaxing it with the learned potential PET-OMat", "slab": {"atoms": 30, "thickness_A": 21.9, "surface_cell": {"a": 7.29, "b": 7.29, "gamma": 120.0}}}, "values": {"surface_energy_J_per_m2": 0.13, "cleavage_energy_meV_per_A2": 16.8, "ionisation_energy_eV": 5.04, "electron_affinity_eV": 4.09, "ionisation_energy_hse06_eV": 5.18, "electron_affinity_hse06_eV": 4.0, "gap_at_face_eV": 0.95, "tensile_surface_stress_averaged_over_directions_N_per_m": 0.1, "outer_atoms_move_out_from_slab_middle_A": {"Te": 0.01}}, "ground_state": {"method": "r²SCAN+rVV10", "program": "dft", "energy_above_hull_meV_per_atom": 0, "magnetic_order": "none"}, "notes_on_the_results": {"notes": ["The values leave out spin–orbit coupling, which takes the crystal's gap from 0.95 to 0.24 eV, and can move both band edges. If it inverts the bands, the real face may have states that cross the gap."]}, "run_times": {"this_property": ["The learned potential PET-OMat, first guess at the structure, which DFT may not use (10 atoms): 9 s on 4 vCPUs (AMD EPYC).", "The learned potential PET-OMat, screening and relaxations of candidate slabs, 3 runs (at most 128 atoms): from 78 s (1 face) to 4.1 min (14 faces) on 16 vCPUs (AMD EPYC), summing to 7.0 min.", "r²SCAN+rVV10 relaxation in a fixed cell, 8 runs (cell with vacuum): from 10 s (30 atoms, 9 k-points, 2 steps) to 6.2 min (140 atoms, 2 k-points, 10 steps) on 16 vCPUs, summing to 20 min.", "r²SCAN+rVV10 single point, 7 runs: from 8 s (10 atoms, 36 k-points) to 26 s (30 atoms, 9 k-points, cell with vacuum) on 4 vCPUs (AMD EPYC), summing to 1.9 min.", "r²SCAN+rVV10 single point, 7 runs (cell with vacuum): from 23 s (50 atoms, 2 k-points) to 3.5 min (140 atoms, 6 k-points) on 16 vCPUs (AMD EPYC), summing to 11 min.", "r²SCAN+rVV10 single point with band energies, 4 runs (cell with vacuum): from 20 s (30 atoms, 9 k-points, bands at 7 k-points) to 8.4 min (140 atoms, 6 k-points, bands at 9 k-points) on 16 vCPUs (AMD EPYC), summing to 16 min.", "r²SCAN+rVV10 single point with band energies, 2 runs (10 atoms, bands at 1 k-point): 9 s (3×3×3 k-mesh) and 11 s (4×4×4 k-mesh) on 4 vCPUs (AMD EPYC).", "HSE06 single point with band energies (10 atoms, 4×4×4 k-mesh, bands at 2 k-points): 33 s on 16 vCPUs (AMD EPYC).", "HSE06 single point (20 atoms, 4 k-points, cell with vacuum): 1.8 min on 16 vCPUs (AMD EPYC).", "HSE06 single point (50 atoms, 2 k-points, cell with vacuum): 54 min on 32 vCPUs (AMD EPYC).", "Together these used 44 vCPU-hours.", "These runs were for 4 cuts of its faces together."]}}